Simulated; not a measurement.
{"formula": "C13H6S12", "space_group": "P-1", "property": "orbital make-up of the electronic states", "method": {"name": "r²SCAN+rVV10, with Löwdin's projections of the states", "program": "our DFT code", "known_error": "In our tests on 61 crystals, our DFT code and VASP agreed within 0.05 eV on a centre and 1 point on a share nine times in ten, but another choice of orbitals often changes a share by 10 to 60% of itself, and typically moves a centre by 0.1 eV, or by 0.3 for an early metal's d and 0.7 for a metal's p."}, "notes": ["Our DFT code projects the states on free atoms' orbitals, made orthogonal by Löwdin's method, and our own script averages over energy, so counts and shares are approximate.", "A shell's centre is the mean energy of the middle 80% of its filled states, over all its element's atoms, and its marks are the means around their 10% and 90% points. Its count includes its share of the bonds, so a formally empty shell has one too.", "Energies are from the valence-band top, and states are counted down to −12 eV, or −17 for C 2p and S 3p. A shell may have gaps between its marks, so its centre is a mean and needn't be a level. Weight in a distant band can pull a mark far out, and the centre too.", "The shares of the highest filled and the lowest empty state are means over any states that are degenerate with them. Those within 0.3 eV can differ, since a flatter band nearby can outweigh that state.", "The rest of the states lies in shells that aren't named, such as most elements' outer s, or in no orbital, as between the atoms."], "caution": "The crystal's structure or ground state is in some doubt; see the notes after the results.", "structure": {"cell": {"a": 6.383, "b": 9.222, "c": 17.008, "alpha": 83.24, "beta": 81.9, "gamma": 69.68}, "sites": [["C", "2i", 0.033, 0.1347, 0.226], ["C", "2i", 0.036, 0.8819, 0.4243], ["C", "2i", 0.0702, 0.9797, 0.3619], ["C", "2i", 0.0813, 0.4943, 0.3588], ["C", "2i", 0.0873, 0.6675, 0.5371], ["C", "2i", 0.0928, 0.3604, 0.1052], ["C", "2i", 0.0977, 0.7372, 0.16], ["C", "2i", 0.1174, 0.5913, 0.2963], ["C", "2i", 0.1341, 0.2789, 0.4705], ["C", "2i", 0.2562, 0.0774, 0.2338], ["C", "2i", 0.2903, 0.8618, 0.044], ["C", "2i", 0.2999, 0.3261, 0.147], ["C", "2i", 0.3162, 0.6875, 0.1727], ["H", "2i", -0.0137, 0.4812, 0.1114], ["H", "2i", 0.1355, 0.3413, 0.042], ["H", "2i", 0.2595, 0.3717, 0.2056], ["H", "2i", 0.2645, 0.9718, 0.0685], ["H", "2i", 0.3374, 0.8689, 0.98], ["H", "2i", 0.4163, 0.3776, 0.1113], ["S", "2i", 0.0321, 0.8156, 0.0642], ["S", "2i", 0.0852, 0.7592, 0.8578], ["S", "2i", 0.096, 0.2854, 0.7602], ["S", "2i", 0.1479, 0.8893, 0.6893], ["S", "2i", 0.1876, 0.5112, 0.6056], ["S", "2i", 0.234, 0.1219, 0.5388], ["S", "2i", 0.2575, 0.7579, 0.4772], ["S", "2i", 0.3043, 0.3685, 0.4102], ["S", "2i", 0.3354, 0.9927, 0.3277], ["S", "2i", 0.3859, 0.6047, 0.2668], ["S", "2i", 0.4548, 0.1187, 0.1628], ["S", "2i", 0.49, 0.2909, 0.9072]], "relaxed_in": "r²SCAN+rVV10", "starting_structure": "a measured one from the Crystallography Open Database"}, "values": {"filled_shells": {"C 2p": {"electrons_per_atom": 3.0, "centre_eV": null, "lower_mark_eV": null, "upper_mark_eV": -3.3}, "H 1s": {"electrons_per_atom": 0.6, "centre_eV": -7.29, "lower_mark_eV": -9.3, "upper_mark_eV": -4.2}, "S 3p": {"electrons_per_atom": 3.9, "centre_eV": -5.42, "lower_mark_eV": -9.6, "upper_mark_eV": -2.2}}, "shares_within_0.3_eV_of_the_valence_band_top_percent": {"S 3p": 62, "C 2p": 34, "the rest": 4}, "shares_within_0.3_eV_of_the_conduction_band_bottom_percent": {"S 3p": 45, "C 2p": 27, "the rest": 28}, "shares_of_the_highest_filled_state_percent": {"S 3p": 62, "C 2p": 34, "the rest": 4}, "shares_of_the_lowest_empty_state_percent": {"S 3p": 47, "C 2p": 27, "the rest": 26}}, "ground_state": {"method": "r²SCAN+rVV10", "program": "our DFT code", "energy_above_hull_meV_per_atom": 301, "magnetic_order": "none"}, "notes_on_the_results": {"notes": ["Part of C 2p lies far down, among the s bands, which pull its lower mark down to −13.6 eV, and can pull its centre too, which comes out at −7.70 eV, so neither is given as a value.", "The remaining notes are on the crystal's structure and ground state.", "In our tests on crystals of molecules, so narrow a gap in r²SCAN+rVV10 was typically 25 to 40% narrower than HSE06's, which may itself be too narrow."]}, "run_times": {"this_property": ["Our DFT code, r²SCAN+rVV10 single point with density of states (62 atoms, 60 k-points, 280-point k-mesh for the density of states): 3.5 min on 16 vCPUs (AMD EPYC)."]}}